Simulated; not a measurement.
{"formula": "Ca2Pd12P7", "space_group": "P-3", "property": "electric field gradients and quadrupole couplings", "method": {"name": "r²SCAN", "program": "dft", "known_error": "In our tests on 74 crystals, 83 quadrupole couplings of various elements lay typically 10% from the measured ones, and within 25% four times in five, though small ones can be far off."}, "notes": ["The gradients are for atoms at rest. Vzz is the tensor's principal value of largest size. A coupling is the size of eQVzz/h, for the isotope's tabulated quadrupole moment Q (Stone, IAEA, INDC(NDS)-0833, 2021). A site's number counts its element's sites in the structure's order."], "caution": "Some of these results are doubtful; see the notes after them.", "structure": {"cell": {"a": 9.726, "c": 4.001}, "sites": [["Ca", "2d", "1/3", "2/3", 0.2485], ["Pd", "6g", 0.0613, 0.4394, 0.7484], ["Pd", "6g", 0.1018, 0.2493, 0.2606], ["P", "1a", 0, 0, 0], ["P", "6g", 0.1188, 0.7058, 0.7475]], "relaxed_in": "r²SCAN", "starting_structure": "a calculated one from the Alexandria database"}, "values": {"sites": {"Ca": {"Vzz_1e21_V_per_m2": -0.44, "asymmetry": 0.0, "Vzz_axis": "along c", "isotope": "43Ca", "quadrupole_coupling_size_MHz": 0.432, "highest_NQR_line_MHz": 0.092}, "Pd1": {"Vzz_1e21_V_per_m2": null}, "Pd2": {"Vzz_1e21_V_per_m2": null}, "P1": {"Vzz_1e21_V_per_m2": 2.51, "asymmetry": 0.0}, "P2": {"Vzz_1e21_V_per_m2": -1.77, "asymmetry": 0.51}}}, "ground_state": {"method": "r²SCAN", "program": "dft", "energy_above_hull_meV_per_atom": 25, "magnetic_order": "none"}, "notes_on_the_results": {"notes": ["In 10²¹ V/m², Vzz comes out as +2.77 (asymmetry 0.30) at Pd1 and +2.48 (asymmetry 0.99) at Pd2. That isn't given as a value, since it's what is left of large parts that cancel, on which our codes have disagreed.", "At P1 and P2, a coarser mesh of k-points may change the gradient by up to a quarter, or by 0.04 × 10²¹ V/m² where it is small.", "Where the asymmetry is near 1, Vzz's sign and axis say little."]}, "run_times": {"this_property": ["r²SCAN single point with electric field gradients, 2 runs (21 atoms): 9 s (300 k-points) and 39 s (648 k-points) on 16 vCPUs."]}}